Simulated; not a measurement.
{"formula": "K3LaAc2Te6", "space_group": "C2/m", "property": "relaxed structure and formation energy", "method": {"name": "r²SCAN+rVV10", "program": "dft", "known_error": "On compounds with a large volume per atom in our tests, it missed measured formation enthalpies by 0.06 eV per atom and volumes by 1.7% on average."}, "notes": ["A learned potential took the relaxation's first steps, and DFT finished it. No distortion of lower symmetry was looked for, except any that an order of spins or orbitals brings, so the crystal may be unstable against one.", "The values with spin–orbit coupling rest on a further run, with no atom moved. All the others leave it out.", "The hull is built from a list of measured and predicted phases of these elements, in the same method. Most of those were relaxed by a learned potential and then loosely by DFT, which in a few left the potential's cell as it was.", "A label such as K1 counts that element's sites, in the structure's order.", "The formation energy is relative to bcc K, double hcp La, fcc Ac and trigonal Te.", "Our list of phases has no other structure of this formula, so none was compared.", "Actinium has no stable isotope, so this crystal is radioactive.", "The gap in r²SCAN+rVV10 is typically 20 to 30% too narrow, by our tests.", "With spin–orbit coupling a gap in r²SCAN+rVV10 is usually too narrow, so it needn't be nearer the real one than the gap without."], "structure": {"cell": {"a": 21.26, "b": 4.776, "c": 9.795, "beta": 105.31}, "sites": [["K", "2a", 0, 0, 0], ["K", "4i", 0.3325, 0, 0.6658], ["La", "2c", 0, 0, 0.5], ["Ac", "4i", 0.3345, 0, 0.1683], ["Te", "4i", 0.1587, 0, 0.5921], ["Te", "4i", 0.1715, 0, 0.0721], ["Te", "4i", 0.4964, 0, 0.2711]], "relaxed_in": "r²SCAN+rVV10", "before_relaxation": {"source": "a calculated one from the Alexandria database", "space_group": "C2/m", "cell": {"a": 21.56, "b": 4.803, "c": 9.95, "beta": 106.04}, "sites": [["K", "2a", 0, 0, 0], ["K", "4i", 0.333, 0, 0.6663], ["La", "2c", 0, 0, 0.5], ["Ac", "4i", 0.3344, 0, 0.1686], ["Te", "4i", 0.1576, 0, 0.5944], ["Te", "4i", 0.1725, 0, 0.0691], ["Te", "4i", 0.4953, 0, 0.2738]]}}, "values": {"formation_energy_eV_per_atom": -1.753, "energy_above_hull_meV_per_atom": 2, "cohesive_energy_eV_per_atom": 4.23, "band_gap_eV": 2.07, "gap_is_direct": false, "least_direct_gap_eV": 2.19, "density_g_per_cm3": 5.11, "volume_Å3_per_atom": 39.97, "magnetic_order": "none", "formation_energy_with_spin_orbit_eV_per_atom": -1.746, "band_gap_with_spin_orbit_eV": 1.8, "least_direct_gap_with_spin_orbit_eV": 1.96, "dimensions_of_bonding": 3, "is_polar": false, "nearest_neighbours_Å": {"La–Te": 3.25, "Ac–Te": 3.32, "K–Te": 3.52}, "neighbours": {"K1": "6 Te (2 at 3.53 and 4 at 3.59 Å) [KTe₆ octahedron, angles 83 to 97°]", "K2": "6 Te (5 at 3.52 and 1 at 3.57 Å) [KTe₆ octahedron, angles 83 to 96°]", "La": "6 Te (2 at 3.25 and 4 at 3.26 Å) [LaTe₆ octahedron, angles 86 to 94°]", "Ac": "6 Te (3 at 3.32, 2 at 3.33 and 1 at 3.34 Å) [AcTe₆ octahedron, angles 86 to 93°]", "Te1": "1 La at 3.25 Å, 2 Ac at 3.32 Å and 3 K (2 at 3.52 and 1 at 3.57 Å)", "Te2": "3 Ac (2 at 3.33 and 1 at 3.34 Å) and 3 K (2 at 3.52 and 1 at 3.53 Å)", "Te3": "2 La at 3.26 Å, 1 Ac at 3.32 Å and 3 K (1 at 3.52 and 2 at 3.59 Å)"}, "lowest_mixture_of_other_formulas": [{"formula": "KAcTe2", "space_group": "R-3m", "share_of_atoms": 0.667, "formation_energy_eV_per_atom": -1.76, "structure_is_by_analogy": true}, {"formula": "KLaTe2", "space_group": "R-3m", "share_of_atoms": 0.333, "formation_energy_eV_per_atom": -1.745, "structure_is_from": "the Materials Project"}], "energy_above_that_mixture_meV_per_atom": 2}, "notes_on_the_results": {"notes": ["Through its 6 Te, La shares edges with 2 La and 4 Ac. Through its 6 Te, Ac shares edges with 2 La and 4 Ac. That count leaves out K.", "No moments survive from a start with parallel spins.", "The band gap is indirect, from Γ to the zone-boundary point k = (0.5, 0.5, 0). The least direct gap lies at a point near k = (0.45, 0, −0.01). Here k is in the reciprocal axes of the conventional cell."]}, "run_times": {"relaxation_and_ground_state": ["The learned potential PET-MAD, first guess at the structure, which DFT may not use (12 atoms): 13 s on 4 vCPUs (AMD EPYC).", "r²SCAN+rVV10 single point, 2 runs (12 atoms): 53 s (15 k-points) and 2.4 min (24 k-points, spin-polarised) on 4 vCPUs (Intel Xeon).", "r²SCAN+rVV10 relaxation, 2 runs (12 atoms): 54 s (96 k-points, 2 steps) and 62 s (24 k-points, 8 steps) on 16 vCPUs.", "r²SCAN+rVV10 single point with band energies, 3 runs (12 atoms, 24 k-points): from 23 s (bands at 22 k-points) to 34 s (bands at 74 k-points) on 16 vCPUs (Intel Xeon), summing to 90 s.", "r²SCAN+rVV10+SOC single point with band energies, 2 runs (12 atoms, 15 k-points): 2.0 min (bands at 12 k-points) and 30 min (with a search for the band edges over many further k-points) on 16 vCPUs (Intel Xeon).", "Together these used 9.6 vCPU-hours."]}}